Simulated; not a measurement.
{"formula": "SrLa2Mn3O9", "space_group": "P-3m1", "property": "band gap", "method": {"name": "HSE06, without phonons or spin–orbit coupling", "program": "dft", "known_error": "In our tests HSE06 and r²SCAN disagreed on which magnets are half-metals, as on Co₂MnSi and Co₂FeSi, and we have no test of one spin's gap against measurement."}, "notes": ["HSE06 exaggerates a metal's splitting of the spins, and can make a half-metal of one that really has no such gap, or no moments.", "The calculation keeps the crystal's symmetry, so it could miss a gap that needs orbitals or charges to order, or atoms to pair.", "The remaining notes are on the crystal's structure and ground state.", "r²SCAN+U can choose the wrong magnetic order, or give one to a crystal that really has none."], "caution": "The crystal's structure or ground state is in some doubt; see the notes after the results.", "structure": {"cell": {"a": 5.482, "c": 6.71}, "sites": [["Sr", "1a", 0, 0, 0], ["La", "2d", "1/3", "2/3", 0.3312], ["Mn", "1b", 0, 0, 0.5], ["Mn", "2d", "1/3", "2/3", 0.835], ["O", "3e", 0.5, 0, 0], ["O", "6i", 0.1689, 0.8311, 0.66]], "relaxed_in": "r²SCAN+U (U = 1.7 eV on Mn)", "starting_structure": "a calculated one from the Alexandria database"}, "values": {"band_gap_eV": 0.0, "gap_of_one_spin_eV": 4.3, "sizes_of_the_largest_moments_within_atomic_spheres_μB": {"Mn": 3.26}}, "ground_state": {"method": "r²SCAN+U", "program": "dft", "energy_above_hull_meV_per_atom": 13, "band_gap_eV": 0.0, "magnetic_order": "ferromagnetic"}, "notes_on_the_results": {"notes": ["It is a half-metal in HSE06: the minority spin has a gap of 4.30 eV, with the Fermi level about 2.6 eV above the gap's lower edge.", "In r²SCAN+U it is a half-metal too.", "The remaining notes are on the crystal's structure and ground state.", "The crystal lies 13 meV per atom above another structure of this formula, one from Alexandria in space group P-3c1.", "The Mn ions lie on a symmetry axis and, by a rough count from the net moment, may have their d level partly filled, and no run started from a Jahn–Teller distortion that alternates from ion to ion. So r²SCAN+U could have missed a gap that needs such a distortion, or an order of the orbitals or charges.", "The crystal comes out as a metal with its U, which suits insulators: a U favours moments, and an order of charges or orbitals that would open a gap can be missed."]}, "run_times": {"this_property": ["HSE06 single point with band energies, 2 runs (15 atoms, 100 k-points, bands at 7 k-points, spin-polarised): 59 to 81 s each on 16 vCPUs (AMD EPYC).", "PBEsol+U single point, 6 runs (15 atoms, 18 k-points, spin-polarised): 7 to 14 s each on 4 vCPUs (AMD EPYC), summing to 57 s.", "PBEsol+U search for the lowest filling of the orbitals (15 atoms, 18 k-points, spin-polarised, light settings): 54 s on 4 vCPUs (AMD EPYC).", "Together these used 45 vCPU-minutes."]}}